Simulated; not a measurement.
{"formula": "Hf2Ge", "space_group": "I4/mcm", "property": "lattice thermal conductivity", "of": {"temperature_K": 300}, "method": {"name": "the phonons' Boltzmann equation with three-phonon, four-phonon and isotope scattering but none by electrons, and wave-like tunnelling between branches, on forces from r²SCAN", "program": "The DFT code, phono3py 4.13 and FourPhonon 1.3, with our own scripts for the force constants", "known_error": "In our test on six metals, against the lattice's part in published calculations that have the electrons' scattering, three came within 15% and three were about 2 to 4 times too high, and four carbides and nitrides that we checked for their high values were 4 to 9 times too high."}, "notes": ["The conductivity is a mean over directions, for the perfect lattice as it is at 0 K, whether or not that survives to this temperature.", "The force constants were fitted to the forces in 108 randomly displaced supercells, without the long-range forces of Born charges, which need a gap.", "In r²SCAN the crystal has no gap, or one of under 0.1 eV. Heat that electrons carry, which is most of a good metal's, is left out, and so is their scattering of phonons. In our test, InAs, InSb and black phosphorus, whose calculated gaps are under 0.1 eV, came within 13% of their measured conductivities. Cu, TiC and θ-TaN came within 15% of the lattice's part in published calculations that have that scattering, but W was 4 times as high. Al was about 2 to 3.5 times as high as published even without it.", "The strongest bonds set the cubic forces' share, which says little of a loosely held atom.", "The carriers' medians are weighted by the heat that each mode carries, and that of the free path needn't be the product of the other two. These medians follow whichever modes still carry the heat, so more scattering can raise them.", "Branches are counted from the lowest at each wavevector.", "The phonons' mesh has 2,106 wavevectors, and a listed mode's share of the heat is that of all its equivalent wavevectors together. The modes nearest Γ also stand for the longer waves that the mesh misses, so their shares, and those of the lowest frequencies, depend on the mesh.", "The grains' walls are taken to scatter every phonon.", "The heat capacity and the diffusivity too are the vibrations' alone.", "The supercells' electrons are smeared by 0.2 eV, which weakens any anomaly that comes from the Fermi surface.", "Wavevectors q are in the reciprocal axes of the conventional cell.", "The values leave out spin–orbit coupling."], "caution": "Some of these results are doubtful; see the notes after them.", "structure": {"cell": {"a": 6.606, "c": 5.278}, "sites": [["Hf", "8h", 0.1552, 0.6552, 0], ["Ge", "4a", 0, 0, 0.25]], "relaxed_in": "r²SCAN", "starting_structure": "a calculated one from the Materials Project"}, "values": {"conductivity_W_per_m_K": 20, "conductivity_by_axis_W_per_m_K": {"a": 19, "b": 19, "c": 24}, "isotopically_pure_conductivity_W_per_m_K": 22, "conductivity_in_100_nm_grains_W_per_m_K": 10, "lattice_thermal_diffusivity_mm2_per_s": 9.8, "isochoric_heat_capacity_MJ_per_m3_K": 2.06, "heat_carriers": {"median_free_path_nm": 95, "median_speed_km_per_s": 2.4, "median_lifetime_ps": 37, "percent_of_heat_capacity_that_carries_half_the_heat": 2.5}, "frequency_below_which_heat_is_carried_cm-1": {"50%": 70, "90%": 129}, "percent_of_heat_by_frequency_cm-1": {"0 to 20": 4, "20 to 40": 15, "40 to 60": 19, "60 to 80": 23, "80 to 100": 17, "100 to 120": 8, "120 to 140": 4, "140 to 160": 2, "160 to 180": 3, "over 180": 4}, "percent_of_heat_by_branch": {"1": 31, "2": 21, "3": 28, "4": 2, "5": 2, "6": 2, "7 to 18": 15}, "modes_that_carry_the_most_heat": [{"branch": 3, "at": "q = (1/9, 0, 0)", "equivalent_wavevectors": 4, "frequency_cm-1": 25, "speed_km_per_s": 4.4, "lifetime_ps": 310, "percent_of_heat": 4.1}, {"branch": 1, "at": "q = (1/9, 0, 0)", "equivalent_wavevectors": 4, "frequency_cm-1": 15, "speed_km_per_s": 2.6, "lifetime_ps": 340, "percent_of_heat": 1.6}, {"branch": 3, "at": "q = (2/9, 1/9, 1/13)", "equivalent_wavevectors": 16, "frequency_cm-1": 60, "speed_km_per_s": 4.1, "lifetime_ps": 57, "percent_of_heat": 1.6}, {"branch": 1, "at": "q = (1/9, 0, 1/13)", "equivalent_wavevectors": 8, "frequency_cm-1": 20, "speed_km_per_s": 2.6, "lifetime_ps": 200, "percent_of_heat": 1.5}, {"branch": 3, "at": "q = (1/9, 1/9, 0)", "equivalent_wavevectors": 4, "frequency_cm-1": 35, "speed_km_per_s": 4.3, "lifetime_ps": 140, "percent_of_heat": 1.4}, {"branch": 3, "at": "q = (2/9, 1/9, 0)", "equivalent_wavevectors": 8, "frequency_cm-1": 55, "speed_km_per_s": 4.1, "lifetime_ps": 89, "percent_of_heat": 1.2}, {"branch": 3, "at": "q = (1/9, 0, 1/13)", "equivalent_wavevectors": 8, "frequency_cm-1": 35, "speed_km_per_s": 4.7, "lifetime_ps": 44, "percent_of_heat": 1.1}, {"branch": 3, "at": "q = (1/9, 1/9, 1/13)", "equivalent_wavevectors": 8, "frequency_cm-1": 43, "speed_km_per_s": 4.5, "lifetime_ps": 48, "percent_of_heat": 0.9}], "heat_capacity_weighted_anharmonic_linewidth_percent_of_frequency": 0.31, "cubic_forces_at_classical_thermal_displacements_percent_of_harmonic": 11, "four_phonon_percent_of_heat_carrying_phonons_scattering": 5, "tunnelling_percent_of_conductivity": 0}, "ground_state": {"method": "r²SCAN", "program": "dft", "energy_above_hull_meV_per_atom": 0, "magnetic_order": "none"}, "notes_on_the_results": {"notes": ["Its phonons live so long that scattering by electrons, which is left out, may well dominate. So the conductivity may be several times too high, and fall too fast with temperature.", "The conductivity would be 7% higher without four-phonon scattering, and 2% lower in the relaxation-time approximation.", "Our own correction for the longest sound waves, which phono3py's mesh samples poorly, gives 7% of the conductivity.", "A separate calculation of its harmonic spectrum, by frozen waves, found no imaginary mode at its own wavevectors.", "The remaining notes are on the crystal's structure and ground state.", "Learned potentials relaxed some other structures of this formula and put them higher, and DFT didn't calculate them, so one may still be lower."]}, "run_times": {"this_property": ["Drawing of randomly displaced supercells: 1 s on 4 vCPUs (AMD EPYC).", "r²SCAN single point, 94 runs: from 19 s (18 atoms, 50 k-points) to 2.4 min (24 atoms, 36 k-points) on 16 vCPUs, summing to 75 min.", "r²SCAN single point, 18 runs (18 atoms): from 43 s to 53 s (both of those: 45 k-points) on 4 vCPUs (AMD EPYC), summing to 14 min.", "phono3py and FourPhonon, phonon Boltzmann transport with three-phonon scattering and randomly sampled four-phonon processes, after a fit of force constants to given forces (6 atoms, 2,106 three-phonon q-points): 1.9 min on 16 vCPUs (Intel Xeon).", "Together these used 21 vCPU-hours."]}}